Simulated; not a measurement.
{"formula": "Si3N4", "crystal": "β-Si3N4", "space_group": "P6_3/m", "property": "how much a point defect lowers the lattice thermal conductivity", "of": {"defect": "Cd on Si's site", "site": "6h (0.1754, 0.406, 0.25)", "charge": -2, "unpaired_electrons": 0, "guest's_distance_from_that_site_in_r²SCAN_Å": 0.11, "masses_amu": {"Cd": 112.4, "Si": 28.1}, "1e20_per_cm3_as_percent_of_the_atoms": 0.1}, "series": ["Defects on Si's site in β-Si3N4, at a charge of −2, as scatterers of heat", "Cd on Si's site in β-Si3N4, at each charge, as a scatterer of heat", "Cd on Si's site in different crystals, at a charge of −2, as a scatterer of heat"], "method": {"programs": "VASP 6.6.1 for the forces, phono3py 4.13 for three-phonon scattering and the Boltzmann equation, FourPhonon 1.3 for four-phonon scattering, and our own scripts for the sum over the three lowest branches, isotope scattering (by Tamura's formula), relaxations, force constants and T-matrix", "steps": ["The defect's spin and starting structure were taken from a separate search of ours in VASP, among several structures. By that search's energies in r²SCAN, set against HSE06's band edges, this is its stable charge for Fermi levels from 1.86 to 5.77 eV above the valence-band top, in a gap of 5.77 eV.", "It was relaxed in r²SCAN in supercells of 84 and 210 sites, and from r²SCAN's structure in HSE06 and in PBEsol in 84, each at that method's own lattice constants, in a uniform background charge. Its distances and stretching constants are given for the large supercell in r²SCAN, and for the small one in the other two.", "In each of those, force constants were calculated for the guest and its first neighbours, and for any far-moved or spin-bearing atoms and their neighbours, by moves of ±0.02 Å, with symmetry used for equivalent atoms. In r²SCAN's small supercell that was done for the nearest 17 atoms, out to about the second neighbours, and every method takes the outer ones' part from there. HSE06 and PBEsol take the change from the small supercell to the large one from r²SCAN. Further out, to about 9 Å, the change in the force constants comes from the defect's strain and the pure crystal's third-order constants.", "Each phonon's rate of scattering is the T-matrix's, which holds to all orders for one defect in an endless crystal (after Mingo and others, 2010). It's averaged over the defect's orientations, multiplied by the concentration, and added to the phonon's other rates. A rate that is given for a frequency is a weighted mean over the phonons within about 12% of it, each scaled to it as the fourth power (or within about 20% and as the square, for the pure crystal's). So near a sharp resonance it can be far from the rate at that very frequency. Mass and bonds interfere, so their separate parts don't add up to the whole. A resonance here is a frequency at which one scattering channel's phase shift rises through an odd multiple of π/2, where that channel scatters as strongly as it can. It may be sharp or very broad, and is counted only if the shift goes on by at least 0.1π before it falls back. The shifts are found with the crystal's spectrum smoothed over about 0.2% of its highest frequency, so a resonance that needs a sharper feature of that spectrum, such as a flat band's edge, isn't counted. In 200 tests on coarser grids of frequencies and wavevectors, 96% gave the same result within 3%. In the others the lowest resonance moved by up to 60%, or was found on only one grid.", "The pure crystal was relaxed in each method, at 0 K and with no thermal expansion. HSE06's was relaxed in r²SCAN with the hybrid's change in the forces and stress added, as found in a supercell of 84 atoms.", "Its harmonic force constants come from moving each atom by ±0.02 Å, in r²SCAN in a supercell of 210 atoms. HSE06's and PBEsol's are those, plus the method's own difference from r²SCAN in 84 atoms. Each supercell has one k-point, away from Γ, and a cutoff of 420 eV. The dipoles' long-range part has VASP's Born charges in PBEsol, and the electronic permittivity in r²SCAN from our DFT code. It's multiplied by 1.01 in HSE06 and 0.93 in PBEsol, as fitted to their distant force constants.", "Its third- and fourth-order constants were fitted to the forces in small, randomly shaken supercells, in r²SCAN and in PBEsol. HSE06 has no fit of its own. It takes r²SCAN's, with the third order multiplied by 1.01, the ratio of the two methods' cubic forces in one shaken supercell.", "The conductivity is the lattice's alone, with three-phonon, four-phonon and natural isotope scattering, and is a mean over directions unless one is named. Relaxation times were summed over a mesh of 1,701 wavevectors, except in the three lowest branches, which our own script summed over 6,000 distinct ones that crowd towards Γ. There the three- and four-phonon rates are interpolated, with the three-phonon ones near Γ calculated on meshes two and four times as fine. For longer waves than were calculated, both are taken to fall as the square of the frequency. What the full solution of the Boltzmann equation adds to the relaxation times' result was taken from a mesh of 275 wavevectors, and the tunnelling between branches was added."], "known_error": "This method missed our pass mark against measurements at 300 K. For 11 impurities that give few free carriers, r²SCAN's added thermal resistivity is typically off by a factor of 1.6, either way, where the mark was 1.5. The worst three are off by 2.5 to 3, and the conductivity itself typically by 22%. Of 21 pairs of their samples that differ clearly, 15 are in the right order. A twelfth impurity gave no result. It's much worse for dopants that give free carriers. For five in Si, 3C-SiC and GaN, the measured added resistivity is typically four times r²SCAN's, and can be far more, probably because the carriers' own scattering is left out. So these values aren't those of a crystal with that many free carriers. The change in the force constants is cut off beyond the nearest atoms, in every method alike. Against r²SCAN's own forces for a frozen sound wave, on ten dopants, that put the bonds' part of the scattering off by about 10% in the middle of the acoustic band, and by a typical factor of 1.5 (2.7 at worst) at the lowest frequencies tested, either way. Against published calculations of 12 defects, r²SCAN's added resistivity is within 40% for nine. For three shallow dopants it's about two to four times smaller than theirs, which we haven't explained."}, "results": {"r²SCAN": {"mean_conductivity_at_300_K_without_free_carriers_W_per_m_K": {"pure": 208, "1e17 per cm³": 206, "1e18 per cm³": 194, "1e19 per cm³": 140, "1e20 per cm³": 60.3, "1e21 per cm³": 22.1}, "defects_per_cm3_that_lower_it_by": {"a tenth": 1.6e+18, "half": 2.7e+19}, "with_1e20_defects_per_cm3": {"fall_at_300_K_percent": 71, "added_thermal_resistivity_at_300_K_m_K_per_kW": 12, "conductivity_at_300_K_with_part_of_the_scattering_W_per_m_K": {"the change of mass alone": 92.7, "the change of the bonds alone": 77.7}, "other_conductivities_W_per_m_K": {"across c, at 300 K": {"pure": 143, "with_defects": 46.2}, "along c, at 300 K": {"pure": 337, "with_defects": 88.5}, "at 200 K": {"pure": 395, "with_defects": 82.8}, "at 400 K": {"pure": 137, "with_defects": 49.4}, "at 600 K": {"pure": 80.8, "with_defects": 37.4}, "with boundaries that limit free paths to 20 nm, at 300 K": {"pure": 25.1, "with_defects": 15.6}, "with boundaries that limit free paths to 100 nm, at 300 K": {"pure": 66.8, "with_defects": 25.8}, "with boundaries that limit free paths to 1000 nm, at 300 K": {"pure": 143, "with_defects": 35.6}}, "below_which_half_of_the_heat_is_carried_by_relaxation_times_at_300_K": {"frequency_THz": {"pure": 5.0}, "free_path_nm": {"pure": 260}}, "mean_scattering_rates_of_phonons_at_300_K_per_ns": {"2 THz": {"by_the_defects": 18, "by_their_mass_alone": 1.5, "by_their_bonds_alone": 2.8, "in_the_pure_crystal": 5.8}, "3 THz": {"by_the_defects": 320, "by_their_mass_alone": 14, "by_their_bonds_alone": 45, "in_the_pure_crystal": 13}, "4 THz": {"by_the_defects": 280, "by_their_mass_alone": 54, "by_their_bonds_alone": 130, "in_the_pure_crystal": 17}, "6 THz": {"by_the_defects": 220, "by_their_mass_alone": 190, "by_their_bonds_alone": 300, "in_the_pure_crystal": 37}, "8 THz": {"by_the_defects": 190, "by_their_mass_alone": 91, "by_their_bonds_alone": 200, "in_the_pure_crystal": 52}, "12 THz": {"by_the_defects": 160, "by_their_mass_alone": 65, "by_their_bonds_alone": 150, "in_the_pure_crystal": 86}}}, "lowest_resonance": {"frequency_THz": 2.6}, "the_guest's_neighbours": [{"to": "2 N", "distance_Å": 2.07, "stretching_constant_eV_per_Å2": 12.2}, {"to": "2 N", "distance_Å": 2.09, "stretching_constant_eV_per_Å2": 10.8}], "Si's_neighbours_in_the_pure_crystal": [{"to": "4 N", "distance_Å": 1.73, "stretching_constant_eV_per_Å2": 15.8}], "principal_stiffnesses_against_moving_that_atom_alone_eV_per_Å2": {"Cd": [14.6, 17.2, 22.0], "Si in the pure crystal": [33.6, 36.5, 38.8]}}, "HSE06": {"mean_conductivity_at_300_K_without_free_carriers_W_per_m_K": {"pure": 207, "1e17 per cm³": 206, "1e18 per cm³": 193, "1e19 per cm³": 140, "1e20 per cm³": 60.8, "1e21 per cm³": 22.5}, "defects_per_cm3_that_lower_it_by": {"a tenth": 1.6e+18, "half": 2.7e+19}, "with_1e20_defects_per_cm3": {"fall_at_300_K_percent": 71, "added_thermal_resistivity_at_300_K_m_K_per_kW": 12, "conductivity_at_300_K_with_part_of_the_scattering_W_per_m_K": {"the change of mass alone": 92.6, "the change of the bonds alone": 79.1}, "other_conductivities_W_per_m_K": {"across c, at 300 K": {"pure": 143, "with_defects": 46.8}, "along c, at 300 K": {"pure": 336, "with_defects": 88.8}, "at 200 K": {"pure": 391, "with_defects": 83.3}, "at 400 K": {"pure": 137, "with_defects": 49.9}, "at 600 K": {"pure": 81.0, "with_defects": 37.9}, "with boundaries that limit free paths to 20 nm, at 300 K": {"pure": 25.3, "with_defects": 15.8}, "with boundaries that limit free paths to 100 nm, at 300 K": {"pure": 67.2, "with_defects": 26.0}, "with boundaries that limit free paths to 1000 nm, at 300 K": {"pure": 143, "with_defects": 35.9}}, "below_which_half_of_the_heat_is_carried_by_relaxation_times_at_300_K": {"frequency_THz": {"pure": 5.0}, "free_path_nm": {"pure": 260}}, "mean_scattering_rates_of_phonons_at_300_K_per_ns": {"2 THz": {"by_the_defects": 15, "by_their_mass_alone": 1.5, "by_their_bonds_alone": 2.5, "in_the_pure_crystal": 6.0}, "3 THz": {"by_the_defects": 330, "by_their_mass_alone": 14, "by_their_bonds_alone": 41, "in_the_pure_crystal": 13}, "4 THz": {"by_the_defects": 310, "by_their_mass_alone": 54, "by_their_bonds_alone": 100, "in_the_pure_crystal": 17}, "6 THz": {"by_the_defects": 220, "by_their_mass_alone": 190, "by_their_bonds_alone": 300, "in_the_pure_crystal": 37}, "8 THz": {"by_the_defects": 190, "by_their_mass_alone": 90, "by_their_bonds_alone": 200, "in_the_pure_crystal": 53}, "12 THz": {"by_the_defects": 160, "by_their_mass_alone": 65, "by_their_bonds_alone": 150, "in_the_pure_crystal": 86}}}, "lowest_resonance": {"frequency_THz": 2.6}, "the_guest's_neighbours": [{"to": "2 N", "distance_Å": 2.06, "stretching_constant_eV_per_Å2": 12.4}, {"to": "2 N", "distance_Å": 2.09, "stretching_constant_eV_per_Å2": 11.0}], "Si's_neighbours_in_the_pure_crystal": [{"to": "4 N", "distance_Å": 1.73, "stretching_constant_eV_per_Å2": 16.1}], "principal_stiffnesses_against_moving_that_atom_alone_eV_per_Å2": {"Cd": [14.8, 17.5, 22.2], "Si in the pure crystal": [33.9, 37.0, 39.3]}}, "PBEsol": {"mean_conductivity_at_300_K_without_free_carriers_W_per_m_K": {"pure": 165, "1e17 per cm³": 164, "1e18 per cm³": 155, "1e19 per cm³": 115, "1e20 per cm³": 50.7, "1e21 per cm³": 18.6}, "defects_per_cm3_that_lower_it_by": {"a tenth": 1.9e+18, "half": 3.1e+19}, "with_1e20_defects_per_cm3": {"fall_at_300_K_percent": 69, "added_thermal_resistivity_at_300_K_m_K_per_kW": 14, "conductivity_at_300_K_with_part_of_the_scattering_W_per_m_K": {"the change of mass alone": 78.3, "the change of the bonds alone": 64.6}, "other_conductivities_W_per_m_K": {"across c, at 300 K": {"pure": 113, "with_defects": 38.6}, "along c, at 300 K": {"pure": 267, "with_defects": 74.9}, "at 200 K": {"pure": 306, "with_defects": 67.6}, "at 400 K": {"pure": 110, "with_defects": 41.9}, "at 600 K": {"pure": 65.5, "with_defects": 31.7}, "with boundaries that limit free paths to 20 nm, at 300 K": {"pure": 23.3, "with_defects": 14.6}, "with boundaries that limit free paths to 100 nm, at 300 K": {"pure": 59.0, "with_defects": 23.6}, "with boundaries that limit free paths to 1000 nm, at 300 K": {"pure": 118, "with_defects": 32.0}}, "below_which_half_of_the_heat_is_carried_by_relaxation_times_at_300_K": {"frequency_THz": {"pure": 4.9}, "free_path_nm": {"pure": 210}}, "mean_scattering_rates_of_phonons_at_300_K_per_ns": {"2 THz": {"by_the_defects": 34, "by_their_mass_alone": 1.9, "by_their_bonds_alone": 4.2, "in_the_pure_crystal": 7.8}, "3 THz": {"by_the_defects": 350, "by_their_mass_alone": 16, "by_their_bonds_alone": 50, "in_the_pure_crystal": 17}, "4 THz": {"by_the_defects": 220, "by_their_mass_alone": 67, "by_their_bonds_alone": 180, "in_the_pure_crystal": 21}, "6 THz": {"by_the_defects": 210, "by_their_mass_alone": 160, "by_their_bonds_alone": 260, "in_the_pure_crystal": 45}, "8 THz": {"by_the_defects": 190, "by_their_mass_alone": 80, "by_their_bonds_alone": 190, "in_the_pure_crystal": 66}, "12 THz": {"by_the_defects": 150, "by_their_mass_alone": 60, "by_their_bonds_alone": 140, "in_the_pure_crystal": 110}}}, "lowest_resonance": {"frequency_THz": 2.5}, "the_guest's_neighbours": [{"to": "2 N", "distance_Å": 2.06, "stretching_constant_eV_per_Å2": 12.0}, {"to": "2 N", "distance_Å": 2.09, "stretching_constant_eV_per_Å2": 10.5}], "Si's_neighbours_in_the_pure_crystal": [{"to": "4 N", "distance_Å": 1.74, "stretching_constant_eV_per_Å2": 15.6}], "principal_stiffnesses_against_moving_that_atom_alone_eV_per_Å2": {"Cd": [13.8, 16.8, 21.0], "Si in the pure crystal": [31.8, 35.1, 37.2]}}}, "agreement": "At 300 K, 1e20 of these defects per cm³ lower the mean conductivity by 71% in r²SCAN, 71% in HSE06 and 69% in PBEsol. So the methods agree closely on the added resistivity, whose largest value is 1.18 times the smallest. Beside that of the Si that it replaces, the guest's mean stiffness is 51% lower in r²SCAN, 51% lower in HSE06 and 50% lower in PBEsol. In every method the changes of mass and of the bonds scatter about equally. The lowest resonance is at 2.6 THz in r²SCAN, 2.6 THz in HSE06 and 2.5 THz in PBEsol.", "structure": {"host": {"cell_in_Å": {"r²SCAN": {"a": 7.605, "c": 2.906}, "HSE06": {"a": 7.598, "c": 2.902}, "PBEsol": {"a": 7.626, "c": 2.911}}, "sites_in_r²SCAN": [["Si", "6h", 0.1754, 0.406, 0.25], ["N", "2c", 0.3333, 0.6667, 0.25], ["N", "6h", 0.3303, 0.299, 0.25]], "starting_structure": "a measured one from the Crystallography Open Database"}, "the_guest's_place_in_r²SCAN_as_fractions_of_the_cell": [0.161, 0.406, 0.25], "nearby_atoms_in_r²SCAN_in_Å_from_the_guest_with_x_along_a_and_y_in_the_plane_of_a_and_b": [["Cd", 0.0, 0.0, 0.0], ["N", -0.9, -0.56, 1.78], ["N", -0.9, -0.56, -1.78], ["N", 1.94, -0.78, 0.0], ["N", 0.36, 2.06, 0.0], ["Si", 0.09, -0.03, -2.96], ["Si", 0.09, -0.03, 2.96], ["N", -2.47, 1.74, 0.0], ["Si", -1.08, 2.83, 0.0], ["Si", -2.18, -1.55, 1.51], ["Si", -2.18, -1.55, -1.51], ["Si", 1.94, 2.48, 0.0], ["Si", 2.58, -1.17, 1.46], ["Si", 2.58, -1.17, -1.46], ["N", -2.12, -2.46, 0.0]]}, "notes": {"on all the methods": ["These values are for this defect alone, spread at random, with no clusters or precipitates. The higher concentrations may be far more than the crystal can dissolve.", "A charged defect comes with free carriers or with other defects that balance its charge, and their own scattering is left out, as is any heat that carriers conduct. For a shallow dopant, the free carriers can scatter more than the dopant does.", "The charge's pull on the ions is included only within the supercell. In 16 tests in r²SCAN, carrying it on to 11 Å by Coulomb's law typically raised the added resistivity by about 10% (from −4 to +21%), so it's probably a little low here, unless other charges screen that pull. The rates at the lowest frequencies typically rose by half, and at most nearly threefold, while some others fell. In 56 more tests it moved the lowest resonance by over 10% in about a tenth, and at most by a factor of two.", "In r²SCAN the defect has less symmetry in the small supercell than in the large one. So where HSE06 and PBEsol split neighbours or stiffnesses that are alike in r²SCAN, that's probably their small supercell's doing.", "Spin–orbit coupling is left out.", "In r²SCAN, the added resistivity at 1e20 per cm³ changes by 1.6% without the finest mesh of wavevectors, by relaxation times, and by 1.2% if the second neighbours' own force constants come from the strain alone.", "Our conductivity of pure β-Si3N4 is about twice the measured one in r²SCAN and HSE06, and 1.5 times in PBEsol. Li and others (1999) found 69 W/(m K) across c and 180 along it, in single grains of a ceramic, and Tatsumi, Togo and Tanaka (arXiv:1612.08480), who quote that, calculated nearly the same. We haven't explained the gap, though fresh force constants in PBEsol gave our own value again within 5%. So our conductivities, and the shares by which defects lower them, may be much too high.", "The pure crystal's own force constants and scattering rates were calculated once beforehand, in 600 core-hours, which the runs below leave out.", "VASP prints its BRMIX warning once in a charged cell's first, rough run, since that starts from neutral atoms' density. That one is harmless."]}, "run_times": ["r²SCAN relaxation in VASP (84 atoms): 317 s on 16 vCPUs (AMD EPYC).", "r²SCAN force constants in VASP, 3 runs (84 atoms): 852 to 2,439 s each on 16 vCPUs (AMD EPYC).", "the change in the force constants, and the supercell's stability, 4 runs: 2 to 3 s each on 4 vCPUs (AMD EPYC, Intel Xeon).", "r²SCAN relaxation in VASP (210 atoms): 1,101 s on 32 vCPUs (Intel Xeon).", "r²SCAN force constants in VASP, 8 runs (210 atoms): 1,132 to 2,592 s each on 32 vCPUs (AMD EPYC, Intel Xeon).", "the T-matrix, and the Boltzmann equation in phono3py, 3 runs: 161 to 243 s each on 16 vCPUs (AMD EPYC, Intel Xeon).", "the scattering's phase shifts, for any resonances, 3 runs: 75 to 85 s each on 16 vCPUs (Intel Xeon).", "HSE06 relaxation in VASP (84 atoms): 562 s on 16 vCPUs (AMD EPYC).", "HSE06 force constants in VASP, 5 runs (84 atoms): 1,787 to 4,506 s each on 16 vCPUs (AMD EPYC, Intel Xeon).", "PBEsol relaxation in VASP (84 atoms): 100 s on 16 vCPUs (AMD EPYC).", "PBEsol force constants in VASP (84 atoms): 1,617 s on 16 vCPUs (Intel Xeon)."]}